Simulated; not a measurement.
{"formula": "TaRh2", "space_group": "Pnma", "property": "surface energy and work function", "of": {"face": "(0 0 1)", "termination": "Rh, with Ta at 0.34 Å beneath it as cut"}, "method": {"name": "r²SCAN on a slab", "program": "dft", "known_error": "In our r²SCAN tests, work functions were 0.2 eV too low on average and up to 0.7 (37 faces of 16 crystals), and five elements' mean surface energies within 21% of measurement; compounds' are untested."}, "notes": ["The surface stress is rough: in our test on one face of a metal, it went from 0.8 to 1.9 N/m with the mesh and the thickness.", "The cut breaks 26.6 Rh–Rh (2.85 to 3.13 Å), 26.6 Ta–Rh (2.67 to 2.69 Å) and 8.9 Ta–Ta (3.31 Å) bonds per nm², for the two new faces together.", "The slab is bare and stoichiometric. A learned potential (PET-OMat) chose its cut and starting positions, from which r²SCAN relaxed it. A reconstruction may have been missed, and no other thickness was tried.", "The values leave out spin–orbit coupling."], "caution": "The crystal's structure or ground state is in some doubt; see the notes after the results.", "structure": {"cell": {"a": 5.376, "b": 4.199, "c": 8.035}, "sites": [["Ta", "4c", 0.1759, 0.25, 0.1078], ["Rh", "4c", 0.0593, 0.25, 0.7825], ["Rh", "4c", 0.1594, 0.25, 0.4346]], "relaxed_in": "r²SCAN", "starting_structure": "a calculated one from the Materials Project", "slab": {"atoms": 24, "thickness_A": 16.1, "surface_cell": {"a": 4.2, "b": 5.38, "gamma": 90.0}}}, "values": {"surface_energy_J_per_m2": 2.41, "work_function_eV": 4.24, "tensile_surface_stress_averaged_over_directions_N_per_m": 2.7, "outer_atoms_move_out_from_slab_middle_A": {"Rh": -0.2}}, "ground_state": {"method": "r²SCAN", "program": "dft", "energy_above_hull_meV_per_atom": 12, "magnetic_order": "none"}, "notes_on_the_results": {"notes": ["The remaining notes are on the crystal's structure and ground state.", "The crystal lies 12 meV per atom above another structure of this formula, one from our own calculations in space group I4_1/amd."]}, "run_times": {"this_property": ["The learned potential PET-OMat, first guess at the structure, which DFT may not use (12 atoms): 10 s on 4 vCPUs (Intel Xeon).", "The learned potential PET-OMat, screening and relaxations of candidate slabs, 3 runs (at most 112 atoms): from 30 s (1 face) to 2.2 min (15 faces) on 16 vCPUs (Intel Xeon), summing to 3.3 min.", "r²SCAN relaxation in a fixed cell, 3 runs (cell with vacuum): from 81 s (24 atoms, 45 k-points, 5 steps) to 8.8 min (60 atoms, 21 k-points, 4 steps) on 16 vCPUs, summing to 14 min.", "r²SCAN single point, 6 runs: from 11 s (12 atoms, 1,287 k-points) to 2.9 min (60 atoms, 44 k-points, cell with vacuum) on 16 vCPUs, summing to 4.6 min.", "Together these used 5.8 vCPU-hours.", "These runs were for 3 cuts of its faces together."]}}